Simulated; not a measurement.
{"film": "amorphous In–Zn oxide (In:Zn = 2:1)", "defect": "an oxygen vacancy", "method": "Plane-wave PAW DFT in VASP 6.6.1, with the potentials In_d, Ga_d_GW, Zn, O and H, at 450 eV, in a periodic amorphous cell of about 72 metal atoms, made self-consistent at the one k-point (¼, ¼, ¼). Each run begins with a rough one in PBEsol, which in a charged cell gives a BRMIX warning, as it starts from neutral atoms. Every run is a single point at a structure that r²SCAN relaxed in our DFT code, in a cell that a learned potential had quenched. A defect's structure is a minimum from a search about one site. It needn't be the lowest there, nor its charge the stable one. The cell has one defect for about 100 O, and a uniform background cancels any charge. Its O are matched to the perfect film's by the least movement, which also names any vacant site, and a distance from the defect is from the nearest of that site and its H. The O K edge is the absorption of X-rays by one O's 1s electron, in the dipole approximation, as the mean of three polarisations. The cell is made self-consistent, without spin, with a whole 1s electron or half of one taken from that O and from the cell, in the meta-GGA r²SCAN or LAK. With that density held, the empty levels are found at four special k-points. A line's energy is its level, plus the cost in total energy of the whole hole in the same functional, plus one constant for each method, which puts crystalline ZnO's highest peak at 537.6 eV, the median of seven published spectra, which span 1.1 eV. Lines are Gaussians, 1 eV wide at half height, and there are no vibrations or excitations of a second electron. Everything is for 528 to 548 eV. The edge is where the cross-section first reaches 0.25 Mb, the mean energy is weighted by it, and a peak is a maximum that stands out by 3% of the highest. An initial-state shift is the depth of r²SCAN's 1s level with no hole, less the mean in the perfect cell. For that, the levels of the half of the atoms that lie furthest from the defect are aligned with the perfect cell's. The O is the hydroxyl's, or at a vacancy the one within 4 Å whose level the vacancy changes most, up or down. It's compared with the O at the same site of the perfect film. A film's spectrum would be the mean over all its O. The initial-state shifts aren't corrected for the charged defect's periodic images or background. In, Ga and Zn count as bonded to O within 2.65, 2.35 and 2.5 Å, and to H within 2.45, 2.2 and 2.25, and H to O within 1.3.", "film's_making": "The film is modelled by 8 cubic, periodic and stoichiometric cells of 168 atoms, with no surface and no hydrogen of their own. A learned potential cooled each from a melt, at 30 K/ps from 1,900 to 700 K, at no pressure. Most compositions were cooled more slowly, but those like this one then tend to crystallise. r²SCAN relaxed the cells to zero pressure, though a cube keeps a shear stress of about 1 GPa, and aged them: it put a vacancy (neutral, and +2) or a proton at each O, or a hydride beside each metal atom, relaxed, undid that and relaxed again, and kept any form that was over 0.04 eV lower with no O–O or metal–metal bond. A wider search can still find lower ones. A sputtered or ALD film isn't made so, and its structure may differ.", "known_errors": "At three sites in r²SCAN with a whole hole, a 3×3×3 mesh in place of the four k-points changed the cross-section by 1% on average, and moved the edge and peaks by at most 0.1 eV, though a faint peak can come or go. No larger cell was tried, and no second code has repeated a spectrum.", "lab_check": "Six measured peaks of crystalline β-Ga₂O₃, In₂O₃ and Mg(OH)₂ were compared with our nearest ones. On the scale that we had fixed beforehand, from the highest peaks of ZnO and MgO, r²SCAN's with a whole hole were 1.0 eV off on average, or 30% of the peaks' spacing, which misses our bar of 15%. That matched different peaks of MgO, so after seeing the spectra we set the scale here on ZnO alone. On it the miss is 0.5 eV (15%) with a whole hole in either functional, which is no fresh test. Half a hole does as well on the oxides, but gives no separate first peak in the hydroxide. The heights weren't checked, and we found no measured spectrum of a film like these or of a defect.", "series": "O K edges: oxygen vacancies in amorphous In–Zn oxide (In:Zn = 2:1)", "cell": {"name": "cell 4, site 95", "atoms_with_no_defect": "In48 Zn24 O96", "side_Å": 13.02, "film's_density_g/cm³": 6.48}, "charge": "+2", "metals_about_the_vacant_site_in_the_perfect_film": "In3", "atoms_within_4_Å_of_the_defect_or_described_below,_by_their_numbers_in_this_cell,_xyz_in_Å": "the vacant site: 0.00 0.00 0.00; In 26: 0.64 -2.13 0.56; In 45: -1.41 1.66 -0.83; In 14: 1.92 1.36 0.38; O 108: 0.52 2.26 -0.87; O 89: 2.50 -0.60 0.62; O 116: -2.27 1.28 1.02; O 151: 0.79 1.56 2.20; O 154: 1.11 -2.35 -1.45; O 141: 0.25 -1.73 2.49; Zn 68: -2.87 -0.57 1.03; O 99: -2.67 -1.42 -0.75; In 2: 0.82 -0.04 3.51; In 22: -1.26 2.25 2.65; O 88: -2.38 1.27 -2.56; O 158: -0.87 -3.68 0.49; O 161: 3.30 1.71 -1.21", "O": "atom 108", "is": "the most changed O within 4 Å", "neighbours_(and_how_many_O_each_metal_has)": "In at 2.02 Å (4 O), In at 2.08 Å (5 O), In at 2.32 Å (6 O), In at 2.44 Å (6 O)", "from_the_defect_Å": 2.48, "in_the_perfect_film": "In at 2.08 Å (5 O), In at 2.15 Å (6 O), In at 2.19 Å (6 O), In at 2.23 Å (6 O)", "moved_from_there_Å": 0.33, "initial-state_shift_in_r²SCAN_eV": 0.75, "of_which_the_change_from_the_perfect_film_eV": 0.79, "absorption_in_the_perfect_film": {"cross-section_in_Mb_at_every_0.5_eV_from_528_eV": {"r²SCAN, whole hole": "0.00 0.00 0.00 0.00 0.00 0.02 0.05 0.14 0.28 0.51 0.85 1.09 1.11 0.94 0.68 0.56 0.55 0.54 0.58 0.68 0.74 0.71 0.71 0.73 0.68 0.61 0.58 0.55 0.49 0.40 0.32 0.28 0.27 0.27 0.30 0.32 0.32 0.34 0.36 0.34 0.35", "r²SCAN, half a hole": "0.00 0.00 0.00 0.01 0.02 0.05 0.11 0.19 0.31 0.52 0.79 1.06 1.22 1.03 0.75 0.69 0.66 0.65 0.70 0.79 0.84 0.83 0.86 0.88 0.83 0.79 0.77 0.72 0.62 0.48 0.39 0.35 0.33 0.35 0.36 0.35 0.37 0.39 0.37 0.38 0.41", "LAK, whole hole": "0.00 0.00 0.00 0.00 0.00 0.02 0.06 0.15 0.29 0.51 0.84 1.05 1.07 0.93 0.69 0.54 0.53 0.52 0.55 0.65 0.71 0.69 0.67 0.70 0.66 0.59 0.55 0.53 0.48 0.39 0.31 0.28 0.27 0.27 0.30 0.32 0.32 0.34 0.36 0.34 0.35"}, "peaks_in_eV_(and_Mb)": {"r²SCAN, whole hole": "533.8 (1.13), 538.0 (0.74)", "r²SCAN, half a hole": "534.0 (1.22), 539.3 (0.88)", "LAK, whole hole": "533.8 (1.08), 538.1 (0.71)"}, "edge_eV": {"r²SCAN, whole hole": 531.91, "r²SCAN, half a hole": 531.8, "LAK, whole hole": 531.88}, "mean_energy_eV": {"r²SCAN, whole hole": 538.45, "r²SCAN, half a hole": 538.61, "LAK, whole hole": 538.46}}, "absorption_with_the_defect": {"cross-section_in_Mb_at_every_0.5_eV_from_528_eV": {"r²SCAN, whole hole": "0.00 0.00 0.00 0.00 0.04 0.18 0.30 0.33 0.43 0.54 0.65 0.87 1.02 0.88 0.66 0.63 0.64 0.60 0.57 0.62 0.71 0.73 0.69 0.68 0.61 0.49 0.44 0.41 0.39 0.37 0.33 0.29 0.27 0.25 0.25 0.27 0.30 0.29 0.31 0.38 0.41", "r²SCAN, half a hole": "0.00 0.00 0.00 0.01 0.07 0.20 0.33 0.44 0.51 0.55 0.70 0.94 1.10 0.97 0.78 0.71 0.72 0.72 0.69 0.72 0.81 0.88 0.93 0.91 0.76 0.63 0.57 0.54 0.50 0.44 0.38 0.35 0.32 0.29 0.30 0.33 0.32 0.32 0.38 0.42 0.42", "LAK, whole hole": "0.00 0.00 0.00 0.01 0.09 0.27 0.29 0.29 0.40 0.52 0.65 0.88 1.01 0.86 0.65 0.61 0.61 0.55 0.52 0.57 0.67 0.70 0.68 0.66 0.60 0.50 0.43 0.40 0.39 0.37 0.32 0.28 0.26 0.25 0.24 0.26 0.29 0.29 0.32 0.39 0.41"}, "peaks_in_eV_(and_Mb)": {"r²SCAN, whole hole": "534.0 (1.02), 538.3 (0.74)", "r²SCAN, half a hole": "534.0 (1.10), 539.1 (0.94)", "LAK, whole hole": "530.7 (0.30), 534.0 (1.01), 538.4 (0.71)"}, "edge_eV": {"r²SCAN, whole hole": 530.71, "r²SCAN, half a hole": 530.68, "LAK, whole hole": 530.43}, "mean_energy_eV": {"r²SCAN, whole hole": 538.11, "r²SCAN, half a hole": 538.18, "LAK, whole hole": 538.08}}, "change_from_the_perfect_film_eV": {"edge": {"r²SCAN, whole hole": -1.2, "r²SCAN, half a hole": -1.12, "LAK, whole hole": -1.45}, "mean energy": {"r²SCAN, whole hole": -0.34, "r²SCAN, half a hole": -0.43, "LAK, whole hole": -0.38}}, "run_times": ["r²SCAN ground state, with core levels and field gradients, in VASP, 2 runs (167 to 168 atoms): 707 to 843 s each on 16 vCPUs (AMD EPYC, Intel Xeon).", "r²SCAN single point with a core hole, and its absorption at that density, in VASP, 2 runs (167 to 168 atoms): 1,735 to 2,319 s each on 16 vCPUs (AMD EPYC).", "r²SCAN single point with half a core hole, and its absorption at that density, in VASP, 2 runs (167 to 168 atoms): 1,940 to 4,566 s each on 16 vCPUs (AMD EPYC, Intel Xeon).", "LAK single point with a core hole, and its absorption at that density, in VASP, 2 runs (167 to 168 atoms): 2,224 to 2,644 s each on 16 vCPUs (AMD EPYC, Intel Xeon).", "LAK ground state, with core levels and field gradients, in VASP, 2 runs (167 to 168 atoms): 789 to 889 s each on 16 vCPUs (Intel Xeon)."]}